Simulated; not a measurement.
{"formula": "SrAuZn2Ga", "space_group": "I4mm", "property": "phonon-limited electrical resistivity", "method": {"name": "An attempt at harmonic phonons and their coupling to the electrons by linear response in r²SCAN, without spin–orbit coupling, and then at the Boltzmann equation, whose result our own script scales to the converged plasma energy", "program": "dft", "known_error": "In our tests, several metals that have been made had an imaginary phonon in PBEsol, and of the 48 that didn't, three had one in r²SCAN."}, "notes": ["The DFT code relaxed the crystal again in r²SCAN, where its volume is the same. Linear response gave its harmonic phonons and their coupling to the electrons, on a mesh that stands for a supercell 12 Å wide. The electrons' smearing of 0.4 eV, with which the phonons were calculated, can hide a weak charge-density wave. For the sums over the Fermi surface, the phonons and their coupling were interpolated onto a much denser mesh.", "Spin–orbit coupling is left out, which may matter with Au."], "caution": "Some of these results are doubtful; see the notes after them.", "values": {"resistivity_300K_microohm_cm": null}, "structure": {"cell": {"a": 4.412, "c": 10.637}, "sites": [["Sr", "2a", 0, 0, 0], ["Au", "2a", 0, 0, 0.3829], ["Zn", "4b", 0, 0.5, 0.2462], ["Ga", "2a", 0, 0, 0.6252]], "relaxed_in": "r²SCAN", "starting_structure": "a calculated one from the Open Quantum Materials Database"}, "ground_state": {"method": "r²SCAN", "program": "dft", "energy_above_hull_meV_per_atom": 10, "magnetic_order": "none"}, "notes_on_the_results": {"notes": ["No value is given. Its phonons are real at the calculated wavevectors but come out imaginary between them, as they do in a crystal that is nearly unstable, or on a mesh that is too coarse. One such is 2.0i meV, which may be a real instability or the interpolation's fault. There were 3 runs, in which the phonons' mesh, the k-points and the Fermi surface's mesh stood for supercells of the following widths. At 12, 37 and 100 Å, some phonons came out imaginary between the calculated wavevectors, and λ was 0.63. At 16, 33 and 98 Å, some phonons came out imaginary between the calculated wavevectors. At 22, 44 and 132 Å, the same happened. No larger mesh was tried, by our limits on a calculation's memory and time. The last run that gave numbers is the one at 12, 37 and 100 Å.", "The run's numbers follow all the same. They may be far off.", "By the Boltzmann equation, phonons give a perfect crystal 25.6 μΩ cm at 300 K, as the inverse of its mean conductivity. It is 26.1 in the plane of a and b, and 24.6 along c.", "Carriers, in r²SCAN: a plasma energy of 5.46 eV, 0.44 states per eV per atom at the Fermi level, and a root mean square speed of 0.74 × 10⁶ m/s. The plasma energy is a root mean square over directions. It is 5.43 in the plane of a and b, and 5.53 along c.", "Scattering: λ = 0.63, and λ_tr = 0.65 with each collision counted by how much it turns the current. Half of λ_tr comes from phonons under 7.2 meV. The lifetime, by Drude's formula, is 6.40 fs.", "In μΩ cm, the resistivity is 1207 λ_tr over the square of the plasma energy in eV, times 0.98 for how fully 300 K excites the phonons, and times 0.99 for the rest: the current favours the states that scatter least, and the bands change within kT of the Fermi level. With only the temperature and the phonons' excitation changed, as in Ziman's formula, it rises by 0.344% per K at 300 K, and falls to 5.47 μΩ cm at 77 K, where that formula errs high. Half of the resistivity at 77 K comes from phonons under 5.8 meV.", "The mean free path, weighted by the current, is 6.01 nm. A square wire 8 nm wide along a, the best of three directions at right angles, would have 40.8 μΩ cm, if its walls scatter every electron diffusely. Wires in other directions may differ: in our two tests on cubic metals, they gave up to 7% more in NiAl, and about twice as much in ReO₃.", "By Drude's formula, the resistivity is scaled from the plasma energy on the Fermi surface's mesh to the converged one. The mean free path isn't scaled, and its change with the mesh isn't given. With an eighth of the points on the mesh for the Fermi surface, the resistivity comes out within 1%, and the wire's differs by under 1%. The full mesh's density of states is within 3% of the converged one. These numbers are from the run at 12, 37 and 100 Å. At q = (0.5, 0, 0.5) in the reciprocal axes of the cell that is given, where a distortion would double the primitive cell, the phonons are merely interpolated, so an instability there could be missed. The usual correction of the interpolated phonons, from a finer mesh of k-points, couldn't be had, so they are interpolated plainly, which can put λ a fifth or more off."]}, "run_times": {"this_property": ["r²SCAN single point, 2 runs (5 atoms): 7 s (75 k-points) and 16 s (864 k-points) on 4 vCPUs (Intel Xeon).", "r²SCAN relaxation (5 atoms, 400 k-points, 2 steps): 17 s on 4 vCPUs (Intel Xeon).", "r²SCAN DFPT electron–phonon coupling with its ground state, Boltzmann resistivity and Eliashberg equations (5 atoms, 432 k-points, 16-point q-mesh, 8,192-point fine k- and q-mesh): 29 min on 16 vCPUs (AMD EPYC).", "r²SCAN DFPT electron–phonon coupling with its ground state, Boltzmann resistivity and Eliashberg equations, completed despite an imaginary phonon, 2 runs (5 atoms): 24 min (256 k-points, 32-point q-mesh, 6,912-point fine k- and q-mesh) and 3.1 h (600 k-points, 75-point q-mesh, 16,200-point fine k- and q-mesh) on 60 vCPUs (Intel Xeon).", "Together these used 217 vCPU-hours."]}}